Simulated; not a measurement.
{"formula": "AlTi2O4", "space_group": "I-4", "property": "magnetic ordering temperature, exchange couplings and magnons", "method": {"name": "r²SCAN linear response, with a classical Monte Carlo", "program": "The DFT code and UppASD 6.0.2", "known_error": "On insulators it came within a fifth of the measured ordering temperature for 10 of 16 in our first test, but within a quarter for only 3 of 11 in a second, where it gave 0.5 to 5 times the measured one."}, "notes": ["These values belong to the calculated collinear order, which may well not be the real one, and another order would have others.", "The spins are turned slightly, with all the electrons free to relax, and the energy is mapped on E = −Σ J e·e over pairs of unit vectors, so a positive J favours parallel spins.", "The response is on a k-mesh of 360 points, with 292 empty bands and a smearing of 0.1 eV.", "The response leaves out the U with which the crystal was relaxed.", "The Curie–Weiss temperature is much rougher than an ordering temperature, and can have the wrong sign where couplings compete.", "The remaining notes are on the crystal's structure and ground state.", "r²SCAN+U can choose the wrong magnetic order, or give one to a crystal that really has none.", "A U can give moments to a compound with one d electron that really has none, as it does the metal SrVO₃, and VO₂, whose ions really pair.", "With a U, an order of the d orbitals can distort a crystal far more than it really does."], "caution": "Some of these results are doubtful; see the notes after them.", "values": {"neel_temperature_K": null}, "structure": {"cell": {"a": 5.915, "c": 8.44}, "sites": [["Al", "2a", 0, 0, 0], ["Al", "2c", 0, 0.5, 0.25], ["Ti", "8g", 0.0006, 0.2431, 0.6255], ["O", "8g", 0.0073, 0.2463, 0.8763], ["O", "8g", 0.0078, 0.7417, 0.3744]], "relaxed_in": "r²SCAN+U (U = 1.4 eV on Ti)", "starting_structure": "a calculated one from the Open Quantum Materials Database"}, "ground_state": {"method": "r²SCAN+U", "program": "dft", "energy_above_hull_meV_per_atom": 12, "magnetic_order": "antiferromagnetic"}, "notes_on_the_results": {"notes": ["Since this calculation closes the gap, none of the figures below is given as a value.", "In this calculation it is a metal, although the ground state has a gap, so what follows are a metal's couplings and may be far from the insulator's. Its spins are Ti 1.06 μB, with what they induce around them.", "The chief couplings in meV, each with the first atom's number of such neighbours and how their spins lie: Ti–Ti −71.1 (0.5 at 2.88 Å, parallel), −0.2 (0.5 at 2.88 Å, parallel), −34.6 (1 at 2.94 Å, opposed), +27.9 (1 at 2.94 Å, opposed), +12.0 (1 at 3.01 Å, opposed), +3.9 (1 at 3.01 Å, parallel), −29.5 (0.5 at 3.04 Å, opposed), −12.7 (0.5 at 3.04 Å, opposed), −3.1 to +8.6 (8 at 5.16 Å, 25% opposed), −21.1 to +1.8 (8 at 5.94 Å, half opposed). They are chosen by strength, number and nearness, and the strongest left out is Ti–Ti +9.2 (1 at 7.79 Å, parallel), +0.8 (7 at 7.79 Å, 29% opposed).", "All of one atom's couplings add up to: Ti −23.8 meV. In such a sum each counts as positive where it favours this order. The model fades them out between 7 and 14 Å, and each sum is of the faded ones, though the chief couplings are given whole. In the model, parallel spins lie 13 meV per spin above this order, with the structure held.", "Cooled in UppASD, the model ends in another collinear order, 100 meV per spin below this order. In that state the Ti–Ti pairs at 2.88 Å that are parallel in this order have a mean cosine of −1.00, and the Ti–Ti pairs at 2.94 Å that are opposed in this order have a mean cosine of 0.00.", "In a classical Monte Carlo (UppASD) the cooled state orders at 616 K, against 932 K in mean field. That state isn't the collinear order that was calculated. Couplings from small turns may not hold so far from the calculated order, so they suggest only that turning some spins would lower it. Moments this small change their size as they turn, which the model leaves out, so the temperatures may be wrong by a factor of two or more. The Curie–Weiss temperature is −204 K.", "The remaining notes are on the crystal's structure and ground state.", "The crystal's structure is within 0.1 Å of space group Fd-3m.", "The crystal's relaxation began in space group Fd-3m with 14 atoms in the primitive cell, and didn't keep that symmetry.", "Learned potentials relaxed some other structures of this formula and put them higher, and DFT didn't calculate them, so one may still be lower.", "The lowest calculated mixture of competing phases rests on the fitted energy of Ti, with which that metal's compounds are usually off by 0.1 eV for each of its atoms, and seldom by over 0.3. Alloys and other metal-rich compounds of Ti are left out in r²SCAN+U, and one of them might lower the mixture."]}, "run_times": {"this_property": ["r²SCAN single point (28 atoms, 72 k-points, spin-polarised, light settings): 73 s on 16 vCPUs (AMD EPYC).", "r²SCAN single point with exchange couplings (28 atoms, 360 k-points, spin-polarised): 2.0 h on 32 vCPUs (AMD EPYC).", "UppASD, classical Heisenberg Monte Carlo temperature scan with the model's ground state (8 spins and 1,224 couplings per cell, supercells of some thousands of spins): 26 s on 16 vCPUs (Intel Xeon).", "Together these used 64 vCPU-hours."]}}